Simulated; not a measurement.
{"step": "HN(CH3)2* → N(CH3)2* + H*", "face": "HfSi(210)", "about": "Part of a network of reactions for the thermal atomic layer deposition of HfSi on itself. The slab was cut from the crystal at rev-vdW-DF2's lattice (a = 6.878, b = 3.778, c = 5.234 Å), and is 6.0 Å thick, with its lowest 42% of atoms held and Si outermost. In rev-vdW-DF2 it had the lowest surface energy of 39 endings of 9 low-index faces that aren't polar, each in its smallest cell, at chemical potentials midway between those of the film's equilibria with its two neighbouring solids. In rev-vdW-DF2's tests of this slab with Cl, CO and an adatom, a finer k-mesh than the energies' moved an energy of adsorption by up to 0.004 eV (0.2%), a wider cell (where the site was the same) by 0.009 eV (0.5%), and more held layers by 0.07 eV (4.1%), where the percentages are of those energies' mean size.", "method": "Plane-wave PAW DFT in our DFT code. rev-vdW-DF2 made the structures and vibrations, from starts that learned potentials proposed, and r²SCAN+rVV10, optB88-vdW and RPBE are single points on those structures. optB88-vdW is close kin to rev-vdW-DF2, so their agreement shows little, and RPBE has no dispersion, so it binds large fragments too weakly. A star marks what is adsorbed. Each fragment is alone in its cell on a clean face, where a film that grows is crowded and rough. Energies are electronic, with no zero-point energy unless they say so. The slab is Hf24Si24, with its lowest 20 atoms held, in a cell of 1.07 nm² by 22.5 Å, with a dipole correction. Its k-mesh is 2×2 shifted for structures and 3×3 for energies, which are extrapolated from a Gaussian smearing of 0.2 eV. Each energy had a search for lower electronic states. rev-vdW-DF2's also tested for a magnet, and the other methods have spin only where it found one. Wavenumbers are with the slab held still, so by the reduced mass the stretch of a bond to one of its atoms is too low, by up to about half where that atom is much the lighter. Reactants and products are each at their lowest found, and apart, from runs that aren't among those timed here. Free molecules and solids were relaxed in rev-vdW-DF2 too, in cells and meshes of their own, and each method has one cutoff for them and the slab. Atoms count as bonded within 1.22 times the sum of their covalent radii plus 0.1 Å, and hollows of different stacking aren't told apart.", "search": "The learned potential PET-MAD began 18 scans and 40 guesses with the bonds half made, and refined the lowest, which it also tried at 24 other places. Another learned potential climbed from 32 copies of the lowest tops. DFT tried 4 of the lowest paths, and a lower one may exist. Moves between sites and conformers are taken to be faster than the step. One calculator jumped between all these structures, which is the likely cause of any warning on its trajectory's energy.", "known_errors": ["Against 15 barriers of small molecules on Ru, Rh, Ir and NiAl, derived from measurements (three are those of functionals that match molecular beams, one of them RPBE), the mean absolute error was 0.41 eV (46% of the mean size) in rev-vdW-DF2, 0.50 (55%) in r²SCAN+rVV10, 0.35 (39%) in optB88-vdW and 0.16 (18%) in RPBE. On average rev-vdW-DF2 put the 7 from the gas 0.56 eV (77%) too low, the 5 splittings on the surface 0.29 eV (31%) too low and the 3 recombinations 0.28 eV (22%) too high. In rev-vdW-DF2, 29 differences between them of over 0.2 eV (0.87 on average) were 58% off, and 86% had the right sign. So rev-vdW-DF2 missed our pass mark (0.2 eV and 25%, with differences under 50% off and 85% right in sign). RPBE met it. Trends between faces are barely tested. No measured case had a halogen, a precursor or a large ligand, or was on Mo or a silicide.", "A random 162 steps were searched again on PET-MAD alone, about three times as hard and from another seed. In rev-vdW-DF2 its top was over 0.1 eV lower (about 14% of a typical barrier) in 24, and that much higher in 11. Only 10 of the lower ones were converged saddles that lead to the products, and those were at most 0.5 eV lower.", "As a test of the program alone, VASP made r²SCAN+rVV10 single points on the same structures for 1099 steps of smaller fragments without spin. Its barriers differed from our DFT code's by a mean 0.004 eV (0.6% of their mean size), and by at most 0.03."], "outcome": "The top is a saddle that was converged on DFT's forces, with a negative curvature along its mode. DFT relaxations from its two sides gave the structures before and after it. Those could stop at 0.05 eV/Å, so either may be a shelf and no true minimum.", "top_above_the_reactants_eV": {"rev-vdW-DF2": 1.1, "r²SCAN+rVV10": 1.19, "optB88-vdW": 1.12, "RPBE": 1.15, "range": "0.09 eV, 8% of their mean size (0.09 eV without RPBE)"}, "top_above_the_free_molecule_eV": {"rev-vdW-DF2": -0.44, "r²SCAN+rVV10": -0.46, "optB88-vdW": -0.48, "RPBE": 0.36, "range": "0.84 eV, 193% of their mean size (0.04 eV without RPBE)", "signs": "differ, but only by RPBE's"}, "reaction_energy_eV": {"rev-vdW-DF2": 0.41, "r²SCAN+rVV10": 0.51, "optB88-vdW": 0.38, "RPBE": 0.47, "range": "0.13 eV, 29% of their mean size (0.13 eV without RPBE)", "signs": "agree"}, "rates": {"about": "By transition-state theory, at kT/h over the highest in free energy of the top and the two sides, with no tunnelling, diffusion or count of equivalent paths. Where two fragments meet, a constant is per site, and is to be multiplied by both coverages. The adsorbate's atoms vibrate harmonically on a rigid slab, with imaginary modes and those under 50 cm⁻¹ raised to that, which understates the entropy of what is loosely bound.", "°C": [200, 300, 400], "forward": {"rev-vdW-DF2_zero_point_change_to_the_top_eV": -0.24, "rev-vdW-DF2_prefactor_over_the_top_at_300_°C_per_s": "1.5e+13", "log10_rate_constant_per_s": {"rev-vdW-DF2": [4.0, 5.6, 6.8], "r²SCAN+rVV10": [3.0, 4.8, 6.2], "optB88-vdW": [3.8, 5.5, 6.7], "RPBE": [3.5, 5.2, 6.5], "range": [1.0, 0.8, 0.6], "range_without_RPBE": [1.0, 0.8, 0.6]}}, "backward": {"rev-vdW-DF2_zero_point_change_to_the_top_eV": -0.04, "rev-vdW-DF2_prefactor_over_the_top_at_300_°C_per_s": "6.7e+12", "log10_rate_constant_per_s": {"rev-vdW-DF2": [5.8, 7.1, 8.0], "r²SCAN+rVV10": [5.9, 7.1, 8.0], "optB88-vdW": [5.3, 6.7, 7.6], "RPBE": [5.9, 7.2, 8.0], "range": [0.6, 0.5, 0.4], "range_without_RPBE": [0.6, 0.4, 0.4]}}, "from_the_gas": {"about": "Of an ideal gas that is trapped at every collision, and then either leaves or takes this step, on 15 sites a nm².", "collisions_per_site_and_s_at_10_Pa": [12000.0, 11000.0, 10000.0], "log10_chance_per_collision": {"rev-vdW-DF2": [0.0, 0.0, 0.0], "r²SCAN+rVV10": [0.0, 0.0, 0.0], "optB88-vdW": [0.0, 0.0, 0.0], "RPBE": [-6.0, -5.4, -5.0], "range": [6.0, 5.4, 5.0], "range_without_RPBE": [0.0, 0.0, 0.0]}}}, "in_rev-vdW-DF2": {"apart": {"HN(CH3)2*": "N to 1 Hf", "N(CH3)2*": "N to 1 Hf", "H*": "H to 2 Hf"}, "along_the_path": {"before": {"eV_against_the_top_on_the_structures_mesh": -1.1, "parting_N5–H6_Å": 1.03, "bonded": "N to 1 Hf"}, "top": {"eV_against_the_top_on_the_structures_mesh": 0.0, "parting_N5–H6_Å": 1.59, "bonded": "N to 1 Hf; H to 1 Hf and 1 Si"}, "after": {"eV_against_the_top_on_the_structures_mesh": -0.6, "parting_N5–H6_Å": 2.57, "bonded": "N to 1 Hf; H to 2 Hf"}}, "at_the_top": {"bonds_to_the_slab_Å": {"N5–Hf(s)": [2.15], "H6–Si(s)": [1.75], "H6–Hf(s)": [2.07]}, "own_bonds_Å": {"C1–N5": 1.46, "N5–C7": 1.45}, "bader_charge_e": -0.63, "bader_charges_e": {"C1": 0.32, "N5": -1.08, "C7": 0.33}, "work_function_eV": {"clean": 4.4, "with_it": 3.94}, "d_band_centre_of_the_bonded_atoms_when_clean_eV": 1.36, "largest_move_of_a_slab_atom_Å": 0.26, "wavenumbers_cm-1": "761i 46 71 78 157 169 186 257 426 494 753 917 1029 1060 1093 1137 1215 1243 1381 1405 1414 1423 1433 1442 2866 2874 2919 2924 2992 2994", "structure_Å": "C1 0.00 0.00 2.79; H2 0.88 -0.01 3.46; H3 0.05 0.91 2.17; H4 -0.91 0.05 3.41; N5 0.00 -1.19 1.95; H6 -1.37 -1.20 1.17; C7 -0.09 -2.41 2.74; H8 -0.93 -2.36 3.46; H9 -0.23 -3.28 2.09; H10 0.85 -2.56 3.31; Hf(s) 0.18 -1.03 -0.18; Si(s) -2.66 -1.07 -0.01"}}, "notes": ["No barrier was sought between the gas and its adsorbed state."], "run_times": ["a search for a fragment's poses with the learned potential PET-MAD (58 atoms): 307 s on 16 vCPUs (Intel Xeon).", "a search for a step's saddles with the learned potential PET-MAD (58 atoms): 633 s on 16 vCPUs (AMD EPYC).", "rev-vdW-DF2 search for a saddle and its ends in our DFT code, with the learned potential PET-MAD choosing the steps, 2 runs (58 atoms): 542 to 1,611 s each on 16 vCPUs (Intel Xeon).", "rev-vdW-DF2 relaxation of a slab in our DFT code (48 atoms): 69 s on 16 vCPUs (Intel Xeon).", "rev-vdW-DF2 single point on a slab in our DFT code, with a search for lower electronic states, 3 runs (48 to 58 atoms): 25 to 366 s each on 16 vCPUs (Intel Xeon).", "r²SCAN+rVV10 single point on a slab in our DFT code, with a search for lower electronic states, 2 runs (48 to 58 atoms): 90 to 287 s each on 16 vCPUs (AMD EPYC, Intel Xeon).", "optB88-vdW single point on a slab in our DFT code, with a search for lower electronic states, 2 runs (48 to 58 atoms): 50 to 51 s each on 16 vCPUs (AMD EPYC).", "RPBE single point on a slab in our DFT code, with a search for lower electronic states, 2 runs (48 to 58 atoms): 24 to 57 s each on 16 vCPUs (AMD EPYC).", "searches for saddles and their ends with a learned potential, and not DFT (58 atoms): 16 s on one shared H100.", "rev-vdW-DF2 force constants of an adsorbate by finite differences in our DFT code, 2 runs (58 atoms): 464 to 748 s each on 16 vCPUs (AMD EPYC, Intel Xeon)."]}